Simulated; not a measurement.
{"step": "Co(CH2CHCH2)(CO)3* → Co(CH2CHCH)(CO)3* + H*", "covered_by": "CH2CHCH2*, 9 in the cell, or 6.1 a nm²", "face": "CoSi₂(111)", "about": "Part of a network of reactions for the thermal atomic layer deposition of CoSi2 on itself. The slab was cut from the crystal at rev-vdW-DF2's lattice (a = 5.349 Å), and is 10.7 Å thick, with its lowest 50% of atoms held and Si outermost. In rev-vdW-DF2 it had the lowest surface energy of 18 endings of 9 low-index faces that aren't polar, each in its smallest cell, at chemical potentials midway between those of the film's equilibria with its two neighbouring solids. In rev-vdW-DF2's tests of this slab with Cl, CO and an adatom, a finer k-mesh than the energies' moved an energy of adsorption by up to 0.02 eV (1.6%), a wider cell (where the site was the same) by 0.01 eV (1.2%), and more held layers by 0.09 eV (7.5%), where the percentages are of those energies' mean size.", "method": "Plane-wave PAW DFT in our DFT code. rev-vdW-DF2 made the structures and vibrations, from starts that learned potentials proposed, and r²SCAN+rVV10, optB88-vdW and RPBE are single points on those structures. optB88-vdW is close kin to rev-vdW-DF2, so their agreement shows little. RPBE has no dispersion, so it binds large fragments too weakly, to the slab and to each other. A star marks what is adsorbed. Energies are electronic, with no zero-point energy unless they say so. PET-MAD ran with D3 dispersion. The slab is Co48Si96, with its lowest 72 atoms held, in a cell of 1.49 nm² by 30 Å, with a dipole correction. Its k-mesh is 2×2 shifted for structures and 3×3 shifted for energies, which are extrapolated from a Gaussian smearing of 0.2 eV. Each energy had a search for lower electronic states. rev-vdW-DF2's also tested for a magnet, and the other methods have spin only where it found one. In a bond or a structure the slab's atoms are marked (s) and the layer's (l), and z is from the slab's highest atom under the layer alone. Atoms count as bonded within 1.22 times the sum of their covalent radii plus 0.1 Å, and hollows of different stacking aren't told apart. Wavenumbers are with the slab held still, so by the reduced mass the stretch of a bond to one of its atoms is too low, by up to about half where that atom is much the lighter. The layer is held still too, so the stretch of a heavy atom's bond to one of its light atoms can be several times too low. The layer's copies are spectators, and whatever the equation names is added to them. Every structure has that same count, which stay whole on the slab but are arranged anew, and its energy is taken against the layer alone, as its own search arranged it, which needn't be the lowest way. What is added can squeeze the spectators into the rest of a small cell, which can cost more than on a wide face at this coverage. Only a metal atom that is added, bare or in a complex, may bond to spectators, and not if one of its ligands is their like. Any other bond to one counts as another species, and so as another step. Whether such a layer would form, or last at a process's temperature, isn't tested here. Each reactant and product is at its lowest found, in a cell of its own with the whole layer. But Co(CH2CHCH2)(CO)3* was sought by landing the free molecule, so a lower form may lie behind a barrier. A path may pass through such a form, and the values still count from the given one.", "the_layer_alone_in_rev-vdW-DF2": {"copies_by_their_bonds": {"C to 1 Si": 6, "C to 1 Co; C to 1 Si (×2)": 3}, "it_rebuilds_the_face": "It moves atoms of the slab by up to about 0.9 Å."}, "search": "The learned potential PET-MAD began 18 scans and 40 guesses with the bonds half made, tried tops in 112 further arrangements of the spectators, and refined the lowest. DFT tried 2 of its lowest paths, and a lower one may exist. Moves between sites, of the spectators too, are taken to be faster than the step.", "known_errors": ["Against 15 barriers of small molecules on Ru, Rh, Ir and NiAl, derived from measurements (three are those of functionals that match molecular beams, one of them RPBE), the mean absolute error was 0.41 eV (46% of the mean size) in rev-vdW-DF2, 0.50 (55%) in r²SCAN+rVV10, 0.35 (39%) in optB88-vdW and 0.16 (18%) in RPBE. On average rev-vdW-DF2 put the 7 from the gas 0.56 eV (77%) too low, the 5 splittings on the surface 0.29 eV (31%) too low and the 3 recombinations 0.28 eV (22%) too high. In rev-vdW-DF2, 29 differences between them of over 0.2 eV (0.87 on average) were 58% off, and 86% had the right sign. So rev-vdW-DF2 missed our pass mark (0.2 eV and 25%, with differences under 50% off and 85% right in sign). RPBE met it. Trends between faces are barely tested. No measured case had a halogen, a precursor or a large ligand, or was on Mo or a silicide.", "In all 26 whole reactions that were checked against tabulated enthalpies (of metal halides, carbonyls and RuO₄), all four methods put the way from the gaseous precursor to the film too far uphill, by a mean 1.6 to 1.9 eV a molecule (47% to 57% of the mean size). Their spread doesn't show this error, and how it's shared among the steps is unknown.", "That check is of clean faces. Among spectators only two values were checked, water's binding among O on Ru and CO's barrier to burning among O on Rh (with 0.44 of a layer, against the measured 0.5), and the mean absolute error was 0.18 eV (20% of the mean size) in rev-vdW-DF2, 0.33 (37%) in r²SCAN+rVV10, 0.18 (21%) in optB88-vdW and 0.27 (30%) in RPBE. These are too few for a pass.", "A lower arrangement may exist. A fragment that is no step's reactant has seldom had such a start.", "Of 161 random states and tops on covered faces, a search twice as long from another seed found one lower by over 0.1 eV for 29 (18%), by 1.12 eV at most, and only a higher one for 25. It found one for 1 of the 2 that had none.", "In 14 random cases with no spin in the narrower cells, VASP's r²SCAN+rVV10 gave the saddles' heights over their two ends within 0.008 eV of this program's on average (1.0% of their mean size), and 0.04 eV at worst."], "outcome": "The top is a saddle that was converged on DFT's forces, with a negative curvature along its mode. DFT relaxations from its two sides gave the structures before and after it. Those could stop at 0.05 eV/Å, so either may be a shelf and no true minimum.", "top_above_the_reactants_eV": {"covered": {"rev-vdW-DF2": 2.34, "r²SCAN+rVV10": 2.31, "optB88-vdW": 2.26, "RPBE": 3.31, "range": "1.05 eV, 41% of their mean size (0.08 eV without RPBE)"}, "clean": {"rev-vdW-DF2": -0.02, "r²SCAN+rVV10": -0.35, "optB88-vdW": 0.23, "RPBE": 0.8}}, "top_above_the_free_molecule_eV": {"covered": {"rev-vdW-DF2": 1.83, "r²SCAN+rVV10": 1.6, "optB88-vdW": 1.61, "RPBE": 3.87, "range": "2.27 eV, 102% of their mean size (0.23 eV without RPBE)", "signs": "agree"}, "clean": {"rev-vdW-DF2": -0.58, "r²SCAN+rVV10": -0.97, "optB88-vdW": -0.45, "RPBE": 1.09}}, "rise_of_the_top_from_the_clean_face_eV": {"rev-vdW-DF2": 2.41, "r²SCAN+rVV10": 2.56, "optB88-vdW": 2.06, "RPBE": 2.79, "range": "0.73 eV, 30% of their mean size (0.50 eV without RPBE)", "signs": "agree"}, "rates": {"about": "By transition-state theory, at kT/h over the highest in free energy of the top and the two sides, with no tunnelling, diffusion or count of equivalent paths. Where two fragments meet, a constant is per site, and is to be multiplied by both coverages. The adsorbate's atoms vibrate harmonically on a rigid slab, with imaginary modes and those under 50 cm⁻¹ raised to that, which understates the entropy of what is loosely bound. They leave out the layer's own vibrations and the entropy of its arrangements. The products apart have no energy here, so no rise to them is counted.", "°C": [200, 300, 400], "forward": {"rev-vdW-DF2_zero_point_change_to_the_top_eV": -0.17, "rev-vdW-DF2_prefactor_over_the_top_at_300_°C_per_s": "4.0e+11", "log10_rate_constant_per_s": {"rev-vdW-DF2": [-11.5, -7.5, -4.6], "r²SCAN+rVV10": [-11.2, -7.2, -4.4], "optB88-vdW": [-10.7, -6.8, -4.0], "RPBE": [-21.9, -16.0, -11.9], "range": [11.2, 9.2, 7.9], "range_without_RPBE": [0.8, 0.7, 0.6]}}, "from_the_gas": {"about": "Of an ideal gas that is trapped at every collision, and then either leaves or takes this step, on 15 sites a nm². It assumes a free way to where the path begins, which may be a ready hole in the layer, so the real chance may be orders of magnitude lower.", "collisions_per_site_and_s_at_10_Pa": [6000.0, 5400.0, 5000.0], "log10_chance_per_collision_if_the_way_in_is_free": {"rev-vdW-DF2": [-24.1, -20.8, -18.4], "r²SCAN+rVV10": [-21.7, -18.8, -16.7], "optB88-vdW": [-21.8, -18.9, -16.8], "RPBE": [-45.9, -38.8, -33.7], "range": [24.2, 20.0, 17.0], "range_without_RPBE": [2.4, 2.0, 1.7]}}}, "in_rev-vdW-DF2": {"apart": {"Co(CH2CHCH2)(CO)3*": "it lies clear of the slab"}, "along_the_path": {"before": {"eV_against_the_top_on_the_structures_mesh": -0.09, "parting_C7–H9_Å": 1.18, "bonded": "C to 1 Si"}, "top": {"eV_against_the_top_on_the_structures_mesh": 0.0, "parting_C7–H9_Å": 1.43, "bonded": "C to 1 Si; H to 1 Co"}, "after": {"eV_against_the_top_on_the_structures_mesh": -0.4, "parting_C7–H9_Å": 2.48, "bonded": "C to 1 Si; H to 1 Co and 1 Si"}}, "at_the_top": {"bonds_to_the_slab_Å": {"C7–Si(s)": [1.91], "H9–Co(s)": [1.67]}, "own_bonds_Å": {"Co1–C2": 2.0, "Co1–C5": 2.19, "C2–C5": 1.44, "C5–C7": 1.44, "Co1–C10": 1.76, "C10–O11": 1.16, "Co1–C12": 1.76, "C12–O13": 1.16, "Co1–C14": 1.77, "C14–O15": 1.16}, "bader_charge_e": -0.94, "bader_charges_e": {"Co1": 0.63, "C2": -0.13, "C5": -0.1, "C7": -0.71, "C10": 0.9, "O11": -1.13, "C12": 0.9, "O13": -1.13, "C14": 0.9, "O15": -1.14}, "work_function_eV": {"the_layer_alone": 4.09, "with_it": 4.92}, "wavenumbers_cm-1": "606i 40 52 62 65 71 84 99 109 116 138 245 261 321 340 402 421 428 470 506 514 518 540 545 554 596 619 792 864 950 986 1081 1134 1187 1219 1240 1391 1446 1943 1955 1995 3015 3098 3111 3130", "to_the_nearest_spectators_Å": ["H6–H(l) 1.66", "H8–H(l) 1.75", "H3–H(l) 2.01"], "structure_Å": "Co1 0.00 0.00 4.80; C2 1.82 0.39 4.07; H3 2.40 -0.51 3.87; H4 2.35 1.13 4.67; C5 0.95 0.87 3.03; H6 0.63 1.91 3.11; C7 0.85 0.21 1.76; H8 1.16 -0.83 1.85; H9 2.00 0.51 0.96; C10 0.61 -1.39 5.70; O11 1.02 -2.14 6.48; C12 -0.02 1.46 5.78; O13 -0.01 2.31 6.56; C14 -1.74 -0.30 4.93; O15 -2.85 -0.46 5.21; Si(s) 0.10 0.42 0.02; Co(s) 2.44 0.45 -0.65; H(l) 0.49 3.13 2.00; H(l) 1.55 -2.53 1.95; H(l) 3.64 -1.36 2.54"}}, "notes": ["The two faces' tops are bound in unlike ways, so their difference includes a change of path.", "Where a top lies below the reactants or the products, the barrier is only the rise to the higher of those.", "In RPBE the reactant lies above the free molecule at this structure, so barriers and rates from that state mean little there."], "doubts": ["Some of these results are doubtful; see the notes after them."], "notes_on_the_results": {"doubts": ["Co(CH2CHCH2)(CO)3*, with the layer, moves an atom of the slab by about 0.91 Å, so it doesn't simply lie on the face as that was cut.", "The top, with the layer, moves an atom of the slab by about 0.9 Å, so it doesn't simply lie on the face as that was cut."]}, "run_times": ["a search for a fragment's layers with the learned potential PET-MAD (256 atoms): 11,998 s on 16 vCPUs (Intel Xeon).", "anneals by molecular dynamics, and relaxations with a learned potential, and not DFT (216 atoms): 170 s on one shared H100.", "relaxations with a learned potential, and not DFT (216 atoms): 2 s on one shared H100.", "rev-vdW-DF2 relaxation of a slab in our DFT code, 4 runs (216 atoms): 300 to 627 s each on 16 vCPUs (AMD EPYC, Intel Xeon).", "rev-vdW-DF2 single point on a slab in our DFT code, with a search for lower electronic states, 2 runs (216 to 231 atoms): 373 to 610 s each on 32 vCPUs (AMD EPYC, Intel Xeon).", "a search for a fragment's poses with the learned potential PET-MAD (159 atoms): 2,189 s on 16 vCPUs (AMD EPYC).", "a search for a step's saddles with the learned potential PET-MAD, 2 runs (159 to 231 atoms): 4,545 to 11,251 s each on 16 vCPUs (AMD EPYC, Intel Xeon).", "a search for a fragment's poses among spectators with the learned potential PET-MAD (231 atoms): 2,801 s on 16 vCPUs (Intel Xeon).", "rev-vdW-DF2 search for a saddle and its ends in our DFT code, with the learned potential PET-MAD choosing the steps (231 atoms): 967 s on 32 vCPUs (AMD EPYC).", "r²SCAN+rVV10 single point on a slab in our DFT code, with a search for lower electronic states, 2 runs (216 to 231 atoms): 308 to 325 s each on 32 vCPUs (AMD EPYC).", "optB88-vdW single point on a slab in our DFT code, with a search for lower electronic states, 2 runs (216 to 231 atoms): 59 to 67 s each on 32 vCPUs (AMD EPYC).", "RPBE single point on a slab in our DFT code, with a search for lower electronic states, 2 runs (216 to 231 atoms): 41 to 49 s each on 32 vCPUs (AMD EPYC).", "rev-vdW-DF2 single point on a slab in our DFT code, with a search for lower electronic states (216 atoms): 50 s on 16 vCPUs (AMD EPYC).", "rev-vdW-DF2 force constants of an adsorbate by finite differences in our DFT code, 3 runs (231 atoms): 977 to 2,904 s each on 16 vCPUs (AMD EPYC, Intel Xeon)."]}